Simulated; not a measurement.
{"formula": "Nb3WRe", "space_group": "Cmcm", "property": "Bader charges", "method": {"name": "r²SCAN, with Bader's analysis of the density", "program": "our DFT code", "known_error": "In our tests on over 100 crystals, our DFT code's and VASP's mean charges of an element differed by 0.01 e in the median, and by about 0.3 e at most, in perchlorates, where our DFT code's match a calculation with all the electrons."}, "notes": ["Sites are numbered by element in the order of the structure's list, and are given only where an element's atoms differ by 0.05 e or more.", "A Bader charge is not an oxidation state: in a salt it's usually smaller, and in an alloy it also counts how the atoms share the space.", "Our own script averages the atoms' charges, and gives any maximum of the density on a bond between two like atoms of a non-metal or metalloid to those atoms.", "Electrons between the atoms, as in an electride, count as an atom's unless the density has a maximum there.", "The values leave out spin–orbit coupling."], "values": {"mean_charges_e": {"Nb": 0.66, "W": -0.64, "Re": -1.33}, "charges_of_unlike_sites_e": {"Nb1": 0.53, "Nb2": 0.92, "Nb3": 0.52}, "mean_basin_volumes_Å3": {"Nb": 14.7, "W": 18.9, "Re": 20.8}}, "structure": {"cell": {"a": 4.552, "b": 16.202, "c": 4.551}, "sites": [["Nb", "4c", 0, 0.0537, 0.25], ["Nb", "4c", 0, 0.2497, 0.25], ["Nb", "4c", 0, 0.446, 0.25], ["W", "4c", 0, 0.8498, 0.25], ["Re", "4c", 0, 0.6504, 0.25]], "relaxed_in": "r²SCAN", "starting_structure": "a calculated one from the Alexandria database"}, "ground_state": {"method": "r²SCAN", "program": "our DFT code", "energy_above_hull_meV_per_atom": 4, "magnetic_order": "none"}, "run_times": {"this_property": ["Our DFT code, r²SCAN single point with Bader charges (10 atoms, 512 k-points): 43 s on 4 vCPUs (Intel Xeon)."]}}